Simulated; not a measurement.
{"formula": "Zr2Ga3", "space_group": "Fdd2", "property": "vacancy", "of": {"defect": "Zr vacancy", "charge": 0}, "method": {"name": "r²SCAN supercell, relaxed in a fixed cell", "program": "dft", "known_error": "In 25 pure metals the vacancy's energy was 0.3 eV from the measured one on average and up to 1.1 eV off; no alloy or metallic compound was checked, and of magnetic compounds only two oxides, whose O vacancies were 0.3 and 0.9 eV too high."}, "notes": ["It is in a supercell of 60 atoms that repeats every 9.5 Å.", "In the compound the chemical potential of Zr is at most its element's, and wherever it is lower, the vacancy costs less by as much."], "structure": {"cell": {"a": 9.459, "b": 13.804, "c": 5.497}, "sites": [["Zr", "16b", 0.0714, 0.198, 0], ["Ga", "8a", 0, 0, 0.1412], ["Ga", "16b", 0.0703, 0.1169, 0.5093]], "relaxed_in": "r²SCAN", "starting_structure": "a calculated one from the Materials Project"}, "values": {"formation_energy_with_its_atom_put_in_its_element_eV": 3.36, "the_same_with_no_atom_moved_eV": 3.53, "element_as": "ω-Zr (space group P6/mmm, lower in r²SCAN than its usual form)", "change_of_net_moment_muB": 0.0}, "ground_state": {"method": "r²SCAN", "program": "dft", "energy_above_hull_meV_per_atom": 0, "magnetic_order": "none"}, "notes_on_the_results": {"notes": ["Relaxing moves the nearest atoms: 9 Ga by between 0.39 Å inwards and 0.03 Å outwards; 2 Zr by 0.02 Å outwards. The only distance that shortens by 0.4 Å or more, to under 3.6 Å, is Ga–Ga, from 3.89 to 3.48 Å.", "A learned potential (PET-OMat) gave DFT its first guess, and found no other low minimum by pushing the atoms around this vacancy. From the undistorted crystal, DFT reached the same energy."]}, "run_times": {"this_property": ["The learned potential PET-OMat, relaxations of a supercell with a vacancy (59 atoms, 1 defect position): 24 s on 16 vCPUs (AMD EPYC).", "r²SCAN relaxation in a fixed cell, 3 runs (3×3×3 k-mesh): from 78 s (60 atoms, 4 steps) to 3.1 min (59 atoms, 6 steps) on 16 vCPUs (AMD EPYC), summing to 6.5 min.", "r²SCAN single point, 7 runs: from 13 s (10 atoms, 864 k-points) to 4.8 min (59 atoms, 144 k-points) on 16 vCPUs (AMD EPYC), summing to 16 min.", "r²SCAN single point (10 atoms, 162 k-points): 13 s on 4 vCPUs (AMD EPYC).", "Together these used 6.1 vCPU-hours.", "Its runs, timed or not, include those on the perfect crystal, but not any shared ones behind its element's energy."]}}